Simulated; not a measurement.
{"formula": "Ba2MgBi2", "space_group": "Cmc2_1", "property": "point defect", "of": {"defect": "Ba on Mg's site"}, "method": {"name": "DD-RSH-CAM supercell at one k-point, with the atoms held where r²SCAN+rVV10 left them after a search in PBEsol, and corrected for its size", "program": "VASP 6.6.1, with our DFT code for the band gap and the permittivities, and pydefect 0.10.1 for the correction"}, "notes": ["Charges from +2 to −2 were calculated, in a supercell of 50 atoms whose images lie 12.9 Å apart. There, at one mean-value k-point, away from Γ, VASP relaxed 15 defect structures with PBEsol, and then, with r²SCAN+rVV10, the best at each charge that the defect held. A relaxation stops, often at its first step in the second functional, once it is predicted to gain under 4 meV more in the first or 8 meV in the second, and that gain is counted. One that runs out of steps may have up to 50 meV left. The size correction (after Kumagai and Oba) uses a static permittivity of 16.1 to 16.4 by axis.", "An electron that might trap itself beside it wasn't sought. Only the nearest neighbours are listed, so longer bonds may be left out.", "The remaining notes are on the crystal's structure and ground state.", "The ground state's two gaps alone don't show whether spin–orbit coupling has inverted the bands.", "Without spin–orbit coupling, the gap in r²SCAN+rVV10 of a compound of Pb, Bi or Po can be far wider than the real one, as it is in PbTe and Bi₂Te₃.", "With spin–orbit coupling a gap in r²SCAN+rVV10 is usually too narrow, unless the bands are inverted, so it needn't be nearer the real one than the gap without."], "caution": "Some of these results are doubtful; see the notes after them.", "values": {"host_band_gap_eV": 1.06, "stable_charges": [0], "transition_levels": []}, "structure": {"cell": {"a": 4.996, "b": 18.659, "c": 8.538}, "sites": [["Ba", "4a", 0, 0.0325, 0], ["Ba", "4a", 0, 0.205, 0.3254], ["Mg", "4a", 0, 0.4076, 0.148], ["Bi", "4a", 0, 0.1686, 0.7278], ["Bi", "4a", 0, 0.4372, 0.7929]], "relaxed_in": "r²SCAN+rVV10", "starting_structure": "a calculated one from the Open Quantum Materials Database"}, "ground_state": {"method": "r²SCAN+rVV10", "program": "our DFT code", "energy_above_hull_meV_per_atom": 0, "magnetic_order": "none"}, "notes_on_the_results": {"notes": ["VASP then ran DD-RSH-CAM on one of the defect's structures and on the perfect cell, with the atoms held. Those are the states that were stable in r²SCAN or might become so, and the hybrid hasn't tested any other charge. The valence-band top is the perfect cell's highest level, moved by r²SCAN's step from its k-point to the true top, and the gap of 1.1 eV is DD-RSH-CAM's by our DFT code. These values leave out spin–orbit coupling, which narrows the ground state's gap by 0.42 eV. DD-RSH-CAM's share of exact exchange falls from 100% at short range to 10% at long range, which is the inverse of the crystal's electronic permittivity, and is half way between at 0.4 Å.", "The defect is neutral at every Fermi level, with no level found in the gap. No positive state was found to be stable in the gap. No negative state was found to be stable in the gap.", "Counting from the valence-band top, the study from r²SCAN+rVV10's energies, in HSE06's gap of 1.0 eV, has no level in the gap.", "At a charge of 0, it has 4 Bi at 3.29 to 3.39 Å and 2 Ba at 3.74 Å, where Mg had 4 Bi at 2.95 to 3.15 Å and 2 Ba at 3.64 Å.", "Another form of this crystal is 3 meV per atom lower, so this one may be unstable to a distortion that this supercell can't hold."], "on_the_method": {"known_error": "This sort of defect wasn't checked systematically, but donors' levels deeper than 0.1 eV were 0.4 eV from measured ones on average, and anion vacancies' 0.2 eV."}}, "run_times": {"this_property": ["Our DFT code, r²SCAN DFPT permittivity and Born charges with their ground state (10 atoms, 60 k-points, 540-point k-mesh for the density and further k-points of its own for the field's response): 2.7 min on 16 vCPUs (AMD EPYC).", "Our DFT code, RPA@r²SCAN dielectric matrix at one q-point with its ground state (10 atoms, 3 k-points, 1,660 empty bands, 150 eV screening cutoff): 70 s on 16 vCPUs (AMD EPYC).", "Our DFT code, DD-RSH-CAM single point (10 atoms, 48 k-points): 2.0 min on 32 vCPUs (Intel Xeon).", "Our DFT code, DD-RSH-CAM's screened stand-in single point with band energies (10 atoms, 48 k-points, bands at 2 k-points): 3.2 min on 32 vCPUs (Intel Xeon).", "Our DFT code, r²SCAN single point, 2 runs (10 atoms): 17 s (24 k-points) and 34 s (144 k-points) on 4 vCPUs (AMD EPYC).", "Our DFT code, r²SCAN single point with band energies (10 atoms, 60 k-points, bands at 102 k-points): 25 s on 16 vCPUs (AMD EPYC).", "Our DFT code, r²SCAN single point with band energies (10 atoms, 60 k-points, bands at 11 k-points): 23 s on 4 vCPUs (AMD EPYC).", "Our DFT code, HSE06 single point with band energies (10 atoms, 48 k-points, bands at 2 k-points): 2.0 min on 32 vCPUs (AMD EPYC).", "Our DFT code, r²SCAN single point with band energies (10 atoms, 48 k-points, bands at 4 k-points): 14 s on 4 vCPUs (Intel Xeon).", "Our DFT code, r²SCAN DFPT Γ-point phonons, permittivity and Born charges with their ground state (10 atoms, 60 k-points, 540-point k-mesh for the density and further k-points of its own for the field's response): 3.2 min on 16 vCPUs (AMD EPYC).", "pydefect, finite-size charge corrections, 12 runs: 2 to 3 s each on 4 vCPUs, summing to 28 s.", "Its runs, timed or not, include those on the perfect crystal, and the semilocal search for the defect's structures."]}}